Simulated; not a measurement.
{"material": "amorphous SiO₂/largely crystalline HfO₂ with an oxide layer of 75% Mg and 25% Sr", "family": "dipole layers between amorphous silica and largely crystalline hafnia", "design": {"dopant": "Sr", "codopant": "Mg", "share": 75}, "added_cations_1e14_per_cm2": {"Mg": 5.44, "Sr": 1.81}, "method": "Learned potentials made this structure. NEP89 quenched the two films, and PET-MAD relaxed them, and then, with every mass set to 25 u, melted the middle of the stack at 5000 K, held it at 3200 K for 4.5 ps, cooled it to 1400 K in 9 ps and then to 100 K, and relaxed it. r²SCAN at 500 eV (PAW, Γ point, dipole correction) then relaxed it for up to 12 steps, towards 0.12 eV/Å. Atoms tagged 0 stayed where the potentials put them, and those tagged 2 moved as one body. The undoped stacks' and crystalline oxides' values were calculated beforehand in the DFT code, with the same PAW files. A threshold shift is the vacuum step of a blank, which is the same stack with a layer of HfO₂, less this stack's.", "check_against_measurements": "This method missed its check: for six elements, differences between mean shifts were 0.32 V off, where 0.25 was allowed and predicting no change gives 0.44. That supports a large change's direction, and not its size. The other quantities are unchecked. Measured with Sr alone, in other stacks: the most negative of five caps of unknown dose (Kirsch et al., Applied Physics Letters, 2008), whose shifts were 0.25 to 0.6 V in size (Sivasubramani et al., VLSI Symposium 2007).", "limits": "There is no silicon channel, gate metal or fixed charge, and the layer was put at the interface by hand. The potentials have no explicit long-range electrostatics. PET-MAD's energies favour large dipoles more than r²SCAN's do, so it probably exaggerates differences between layers. The slab's free faces can set its gap. The melt's height is fixed by an assumed volume for each oxide, which the added thickness mostly repeats.", "note": "This is one small glass. Its step scatters from glass to glass by 0.6 to 1.2 V, depending on the layer, so only the mean of many is a prediction. A state's shares are as the DFT code divides it among the atoms, and another division would give other shares.", "zero_of_the_shifts": "The blank only adds HfO₂ to HfO₂, which should shift nothing, yet its vacuum step lies 0.26 ± 0.05 V from that of the stack with no layer, for an unknown cause. So the zero of these shifts is unsure by about that much, and those from the blank were mostly more negative than the measured ones.", "threshold_shift_of_all_cells_V": {"mean": -0.595, "standard_error": 0.08, "cells": 128, "mean_from_the_stack_with_no_layer": -0.33}, "r2SCAN": {"vacuum_step_hafnia_less_silica_eV": -0.566, "slab_gap_eV": 4.205, "highest_filled_state_shares": {"O": 0.95, "Si": 0.0, "Hf": 0.04, "Mg": 0.01, "Sr": 0.0}, "lowest_empty_state_shares": {"O": 0.49, "Si": 0.03, "Hf": 0.45, "Mg": 0.03, "Sr": 0.01}, "threshold_shift_V": -0.822, "largest_force_left_eV_per_angstrom": 0.075, "dopants": {"Mg": {"effective_coordination_number": 3.93, "oxygen_bond_angstrom": 1.981, "share_of_its_oxygens_on_Si": 0.62, "share_of_its_oxygens_on_Hf": 0.52}, "Sr": {"effective_coordination_number": 5.36, "oxygen_bond_angstrom": 2.523, "share_of_its_oxygens_on_Si": 0.75, "share_of_its_oxygens_on_Hf": 0.5}}, "Si_O_Si_bridges": 41, "oxygens_on_one_Si": 14, "O_O_bonds": 0}, "structure_from_the_learned_potentials": {"cell_angstrom": [10.5, 10.5, 28.0], "elements": "O O O Si O O Si Si O O O O O O Si O O Si Si O O O Si O O Si Si Si Si O O O Si Si O O O O O O O O O Si O Si O O O O O O Si Si Si O Si O Si O Si O O Si O Si Si O O O O O O O Hf O O O Hf O O O Hf O O O O Hf Hf Hf O Hf Hf Hf O Hf Hf O Hf O Hf Hf O O O Hf Hf O O O O O Hf O O O Hf O O O Hf Hf O Hf O Hf Hf O O O O O O O O O Hf O O O O O O O Mg Mg Mg O O Mg O O O Mg Sr Mg Sr O O O", "tags": "0010101110110011100001100000111101010111100011001100110001111111000011002121222112111212221121211121112122122111121222122221211111122211222212121111111111111111", "positions_angstrom": [[1.993, 1.491, 8.741], [4.124, 2.274, 7.344], [3.642, 8.467, 9.875], [9.264, 4.665, 5.82], [7.838, 1.202, 9.84], [5.684, 2.677, 5.312], [5.024, 9.158, 9.127], [3.009, 3.249, 11.467], [8.997, 3.395, 9.454], [8.797, 4.752, 7.374], [7.42, 9.965, 12.381], [0.966, 5.855, 9.719], [2.145, 7.383, 7.804], [10.11, 0.345, 8.496], [6.826, 4.708, 10.808], [9.718, 1.992, 11.564], [3.406, 3.238, 9.836], [0.971, 0.713, 7.733], [4.201, 2.12, 5.738], [4.209, 0.537, 5.376], [8.827, 8.846, 5.829], [1.968, 2.061, 11.848], [8.612, 0.002, 9.108], [0.707, 1.694, 6.451], [6.186, 9.282, 5.809], [2.077, 8.446, 6.571], [9.853, 7.606, 6.139], [4.667, 9.713, 6.197], [3.993, 3.094, 14.421], [5.639, 8.037, 12.02], [8.057, 5.778, 10.981], [6.67, 4.53, 9.171], [0.854, 7.152, 8.769], [8.916, 6.222, 12.284], [7.365, 2.613, 7.443], [4.071, 2.989, 12.714], [4.688, 10.034, 7.785], [5.863, 7.836, 8.94], [2.143, 7.276, 11.64], [0.922, 8.449, 9.738], [4.905, 10.419, 12.886], [10.065, 7.369, 7.765], [2.804, 2.816, 5.165], [7.881, 3.848, 8.361], [4.503, 1.678, 15.041], [8.488, 2.437, 10.672], [1.689, 9.894, 7.176], [1.978, 3.761, 7.442], [10.458, 5.633, 12.153], [5.47, 5.29, 11.39], [3.549, 8.567, 5.896], [7.71, 10.076, 7.832], [0.437, 10.085, 14.343], [1.328, 5.887, 11.327], [2.926, 2.761, 8.311], [8.186, 3.61, 5.146], [1.425, 3.113, 6.057], [5.583, 10.126, 10.334], [8.881, 9.384, 12.009], [10.088, 10.099, 12.895], [5.87, 9.616, 11.878], [7.319, 3.273, 11.448], [2.406, 3.466, 14.786], [2.235, 8.614, 10.681], [9.304, 6.249, 5.403], [7.235, 2.443, 5.821], [7.643, 9.903, 6.222], [7.726, 0.898, 5.53], [9.059, 7.829, 12.295], [2.306, 4.685, 11.721], [0.268, 4.088, 5.486], [0.856, 7.983, 5.588], [8.215, 4.854, 22.801], [9.265, 6.778, 17.066], [1.671, 3.102, 22.425], [9.053, 10.089, 17.125], [8.213, 1.355, 22.797], [0.199, 10.103, 21.04], [9.586, 8.352, 21.326], [4.089, 1.417, 19.186], [9.362, 1.26, 19.186], [0.197, 3.104, 21.038], [5.131, 8.578, 17.289], [2.096, 10.045, 11.323], [9.316, 4.818, 19.245], [2.922, 10.11, 20.842], [6.773, 8.271, 18.435], [1.672, 10.103, 22.427], [1.672, 6.601, 22.421], [6.922, 6.602, 22.429], [1.608, 1.687, 18.33], [2.885, 3.2, 18.726], [4.338, 8.354, 21.323], [2.636, 10.36, 18.746], [2.966, 8.355, 22.793], [7.94, 9.997, 18.722], [8.237, 6.51, 18.69], [4.855, 4.358, 14.941], [6.918, 3.102, 22.426], [0.124, 0.951, 15.156], [8.132, 3.114, 18.585], [1.76, 5.146, 15.782], [0.523, 1.354, 22.853], [6.725, 2.95, 16.953], [2.966, 4.852, 22.792], [9.585, 1.353, 21.326], [10.37, 1.106, 17.309], [5.774, 8.356, 22.854], [5.448, 3.102, 21.035], [3.868, 10.257, 17.222], [6.905, 4.93, 18.548], [9.443, 2.837, 17.132], [5.382, 1.455, 17.373], [2.924, 6.604, 20.837], [3.798, 8.414, 19.033], [5.45, 6.604, 21.039], [4.333, 1.352, 21.326], [0.525, 4.855, 22.851], [9.307, 8.355, 19.234], [8.173, 10.103, 20.842], [6.921, 10.103, 22.426], [9.584, 4.853, 21.326], [8.216, 8.353, 22.799], [5.697, 4.748, 16.896], [0.525, 8.35, 22.852], [3.011, 6.472, 18.616], [2.416, 8.221, 15.269], [4.17, 3.161, 17.261], [4.526, 6.528, 17.316], [1.082, 9.777, 17.765], [4.447, 8.487, 15.302], [8.172, 6.603, 20.843], [0.2, 6.602, 21.032], [5.774, 4.853, 22.85], [2.075, 10.003, 14.071], [1.927, 4.792, 17.833], [4.337, 4.852, 21.321], [5.772, 1.352, 22.852], [2.919, 3.098, 20.838], [2.964, 1.354, 22.801], [4.045, 4.869, 19.288], [8.17, 3.106, 20.842], [1.908, 7.226, 16.972], [5.452, 10.104, 21.033], [3.09, 0.544, 12.69], [8.753, 5.799, 15.48], [10.28, 8.416, 17.209], [6.807, 1.222, 18.792], [2.476, 6.495, 14.457], [0.705, 0.872, 10.951], [6.214, 10.223, 16.529], [6.845, 5.956, 15.936], [0.001, 4.907, 15.199], [5.155, 10.348, 14.808], [0.109, 3.035, 13.67], [5.126, 6.96, 10.488], [5.667, 6.33, 13.795], [9.091, 9.603, 10.396], [8.21, 5.708, 13.6], [0.314, 8.708, 15.197]]}, "structure_after_r2SCAN": {"cell_angstrom": [10.5, 10.5, 28.0], "elements": "O O O Si O O Si Si O O O O O O Si O O Si Si O O O Si O O Si Si Si Si O O O Si Si O O O O O O O O O Si O Si O O O O O O Si Si Si O Si O Si O Si O O Si O Si Si O O O O O O O Hf O O O Hf O O O Hf O O O O Hf Hf Hf O Hf Hf Hf O Hf Hf O Hf O Hf Hf O O O Hf Hf O O O O O Hf O O O Hf O O O Hf Hf O Hf O Hf Hf O O O O O O O O O Hf O O O O O O O Mg Mg Mg O O Mg O O O Mg Sr Mg Sr O O O", "tags": "0010101110110011100001100000111101010111100011001100110001111111000011002121222112111212221121211121112122122111121222122221211111122211222212121111111111111111", "positions_angstrom": [[1.993, 1.491, 8.741], [4.124, 2.274, 7.344], [3.696, 8.422, 9.837], [9.264, 4.665, 5.82], [7.859, 1.17, 9.851], [5.684, 2.677, 5.312], [5.061, 9.161, 9.109], [2.987, 3.288, 11.42], [8.996, 3.376, 9.437], [8.797, 4.752, 7.374], [7.459, 10.013, 12.33], [0.958, 5.871, 9.729], [2.145, 7.383, 7.804], [10.11, 0.345, 8.496], [6.851, 4.703, 10.812], [9.73, 1.993, 11.531], [3.412, 3.27, 9.808], [0.971, 0.713, 7.733], [4.201, 2.12, 5.738], [4.209, 0.537, 5.376], [8.827, 8.846, 5.829], [1.929, 2.118, 11.786], [8.615, -0.021, 9.09], [0.707, 1.694, 6.451], [6.186, 9.282, 5.809], [2.077, 8.446, 6.571], [9.853, 7.606, 6.139], [4.667, 9.713, 6.197], [3.962, 3.166, 14.327], [5.704, 8.078, 11.958], [8.091, 5.777, 10.932], [6.671, 4.525, 9.174], [0.854, 7.152, 8.769], [8.9, 6.225, 12.264], [7.365, 2.613, 7.443], [4.066, 2.968, 12.633], [4.688, 10.034, 7.785], [5.942, 7.874, 8.9], [2.128, 7.336, 11.621], [0.951, 8.475, 9.708], [4.944, 10.466, 12.833], [10.065, 7.369, 7.765], [2.804, 2.816, 5.165], [7.881, 3.848, 8.361], [4.485, 1.751, 14.954], [8.492, 2.423, 10.656], [1.689, 9.894, 7.176], [1.978, 3.761, 7.442], [10.458, 5.671, 12.15], [5.508, 5.313, 11.392], [3.549, 8.567, 5.896], [7.71, 10.076, 7.832], [0.43, 10.161, 14.143], [1.332, 5.937, 11.334], [2.926, 2.761, 8.311], [8.186, 3.61, 5.146], [1.425, 3.113, 6.057], [5.594, 10.157, 10.297], [8.874, 9.358, 11.915], [10.164, 10.112, 12.644], [5.91, 9.659, 11.835], [7.336, 3.266, 11.441], [2.37, 3.534, 14.637], [2.288, 8.639, 10.625], [9.304, 6.249, 5.403], [7.235, 2.443, 5.821], [7.643, 9.903, 6.222], [7.726, 0.898, 5.53], [9.019, 7.831, 12.327], [2.322, 4.734, 11.695], [0.268, 4.088, 5.486], [0.856, 7.983, 5.588], [7.96, 4.95, 22.532], [9.182, 6.84, 16.866], [1.416, 3.197, 22.156], [8.848, 10.18, 16.83], [7.958, 1.451, 22.528], [-0.056, 10.198, 20.771], [9.331, 8.448, 21.057], [3.86, 1.514, 18.921], [9.154, 1.35, 18.907], [-0.058, 3.2, 20.769], [4.932, 8.624, 17.145], [2.216, 10.101, 11.208], [9.111, 4.905, 18.969], [2.667, 10.205, 20.573], [6.559, 8.306, 18.257], [1.416, 10.198, 22.158], [1.417, 6.697, 22.152], [6.667, 6.698, 22.16], [1.416, 1.779, 18.01], [2.643, 3.295, 18.479], [4.083, 8.45, 21.055], [2.428, 10.447, 18.47], [2.711, 8.45, 22.524], [7.692, 10.091, 18.411], [8.018, 6.608, 18.408], [4.811, 4.446, 14.807], [6.663, 3.197, 22.157], [0.038, 1.015, 14.927], [7.936, 3.2, 18.36], [1.707, 5.248, 15.584], [0.268, 1.449, 22.584], [6.511, 3.062, 16.79], [2.711, 4.947, 22.523], [9.33, 1.448, 21.057], [10.154, 1.199, 17.064], [5.519, 8.452, 22.585], [5.192, 3.197, 20.767], [3.654, 10.307, 16.934], [6.672, 4.988, 18.464], [9.216, 2.919, 16.836], [5.182, 1.575, 17.207], [2.669, 6.7, 20.569], [3.579, 8.509, 18.805], [5.195, 6.7, 20.77], [4.078, 1.447, 21.057], [0.27, 4.951, 22.582], [9.058, 8.464, 18.958], [7.918, 10.198, 20.574], [6.666, 10.198, 22.157], [9.328, 4.949, 21.057], [7.961, 8.448, 22.53], [5.496, 4.858, 16.839], [0.27, 8.446, 22.583], [2.762, 6.562, 18.402], [2.363, 8.289, 15.052], [3.953, 3.28, 17.036], [4.293, 6.615, 17.098], [0.847, 9.854, 17.577], [4.41, 8.533, 15.121], [7.917, 6.698, 20.574], [-0.055, 6.698, 20.763], [5.518, 4.948, 22.582], [2.067, 10.113, 13.916], [1.701, 4.9, 17.629], [4.082, 4.948, 21.053], [5.517, 1.448, 22.583], [2.664, 3.194, 20.57], [2.709, 1.45, 22.532], [3.839, 4.965, 19.014], [7.914, 3.202, 20.573], [1.768, 7.317, 16.717], [5.197, 10.199, 20.764], [3.158, 0.65, 12.583], [8.667, 5.731, 15.4], [10.085, 8.52, 16.942], [6.608, 1.353, 18.621], [2.453, 6.566, 14.248], [0.706, 0.835, 10.994], [6.096, 10.291, 16.528], [6.767, 6.056, 15.967], [-0.037, 4.983, 15.021], [5.111, 10.402, 14.747], [0.062, 3.101, 13.552], [5.242, 6.964, 10.436], [5.639, 6.434, 13.761], [9.004, 9.458, 10.293], [8.139, 5.66, 13.53], [0.264, 8.78, 14.963]]}, "run_times": ["melt and quench of 2 cells with the learned potential PET-MAD, 64 runs (160 atoms): 2,382 to 5,599 s each on 4 vCPUs (AMD EPYC, Intel Xeon).", "r²SCAN relaxation, 128 runs (160 atoms): 110 to 929 s each on 16 vCPUs (AMD EPYC, Intel Xeon).", "HSE06 single point, 4 runs (160 atoms): 426 to 671 s each on 16 vCPUs (AMD EPYC)."]}